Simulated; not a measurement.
{"material": "amorphous B₆₀La₂₂Zr₁₈ oxide", "family": "silicate glasses and oxynitrides", "design": {"base": "B", "second": "La", "second_percent": 22, "third": "Zr", "third_percent": 18, "fourth": null, "fourth_percent": 0, "nitrogen": 0}, "nominal_atomic_percent": {"B": 23.17, "La": 8.49, "O": 61.39, "Zr": 6.95}, "method": "One cell of this glass, which learned potentials quenched from the melt and DFT then relaxed. One cell's values scatter about the glass's. Springs kept the hot anions from pairing. So fast a quench leaves more disorder than a real glass has, and the composition may really crystallise or unmix. VASP then calculated the cells in r²SCAN+rVV10 at one k-point, without spin. A cell counts as relaxed if no force is over 0.15 eV/Å. A learned potential proposes how the ions follow a strain or a field, and directions in which it slides are pinned. That can leave one cell's modulus a fifth too high. The moduli are Voigt's averages, an upper bound. Neighbours are counted within 1.32 times the cation's usual distance to its three nearest anions, and their means are over the cations. The mean bond length averages each kind of bond's median. The formation energy is from the elements' crystals and molecules, whose runs had their own cutoff and k-meshes, with no correction. The electrons' responses are plain r²SCAN's. The spectrum is of independent electrons on a finer mesh, with the empty bands raised by HSE06's shift. Tauc's line is fitted where α is 30,000 to 200,000 per cm, and no gap is given where it ends well below the cells' lowest transitions. The index is at 633 nm, from ε∞ in a finite field, with that spectrum's dispersion.", "check_against_measurements": {"summary": "Against measurements on dense films and bulk glasses of oxides and oxynitrides, this method's mean error, and its root-mean-square error in a change, were: density 1% low and 5% (45 cases); Young's modulus 18% low and 21% (29 cases); index 1% high and 3% (34 cases); dielectric constant κ 3% low and 37% (76 cases); Tauc gap 13% low and 23% (31 cases, and 1 with no value). Over amorphous materials of all sorts, they were 1% high and 2% for 50 bond lengths, and 1% high and 13% for 53 coordination numbers. No formation energy or thermal conductivity was compared.", "properties": {"density": {"bar": "met", "least_change_taken_as_resolved": "12%"}, "Young's modulus": {"bar": "missed, with an error in a change of 21% (23% among films), against a bar of 11% and 64% for predicting no change", "least_change_taken_as_resolved": "26%"}, "refractive index": {"bar": "missed, with an error in a change of 4.1% among films, against a bar of 3.5% and 19% for predicting no change", "least_change_taken_as_resolved": "7%"}, "dielectric constant κ": {"bar": "missed, with an error in a change of 37% (45% among films), against a bar of 15% and 90% for predicting no change", "least_change_taken_as_resolved": "57%"}, "Tauc gap": {"bar": "missed, with an error in a change of 23%, against a bar of 9% and 39% for predicting no change", "least_change_taken_as_resolved": "26%"}, "mean bond length": {"bar": "missed, with an error in a change of 2.7% among films, against a bar of 2% and 22% for predicting no change", "least_change_taken_as_resolved": "4%"}, "mean coordination number": {"bar": "missed, with an error in a change of 13% (15% among films), against a bar of 10% and 69% for predicting no change", "least_change_taken_as_resolved": "17%"}}}, "atoms_in_the_cell": {"B": 24, "La": 8, "O": 62, "Zr": 7}, "density_g_per_cm3": 4.06, "youngs_modulus_gpa": 60.509, "mean_coordination": 4.744, "mean_bond_length_angstrom": 1.972, "formation_energy_ev_per_atom": -3.071, "static_dielectric_constant": 10.997, "refractive_index": 1.811, "tauc_gap_ev": 5.83, "bulk_modulus_gpa": 53.025, "shear_modulus_gpa": 23.099, "electronic_dielectric_constant": 3.211, "hse06_gap_between_levels_at_gamma_ev": 5.179, "failures": [], "structure_from_the_learned_potential": {"cubic_cell_side_angstrom": 10.724, "positions_angstrom": {"B": [[6.249, 4.833, 8.111], [1.715, 6.591, 9.391], [5.568, 7.604, 10.136], [9.092, 9.466, 5.591], [0.828, 1.596, 5.185], [0.481, 0.503, 2.906], [0.157, 2.61, 7.381], [4.747, 6.851, 3.192], [6.66, 6.346, 6.029], [8.296, 4.933, 5.059], [9.699, 7.951, 1.54], [4.122, 4.826, 1.711], [9.679, 4.224, 2.99], [0.251, 6.243, 2.867], [9.397, 8.137, 8.638], [5.111, 2.99, 5.994], [6.044, 2.468, 3.748], [8.924, 1.977, 9.161], [1.611, 5.075, 7.468], [7.111, 10.134, 4.205], [1.52, 0.574, 7.324], [3.95, 4.219, 7.806], [5.62, 2.928, 1.139], [3.01, 10.238, 3.127]], "La": [[0.178, 10.457, 10.169], [2.392, 7.884, 1.222], [8.24, 1.326, 1.903], [7.737, 5.024, 0.473], [1.296, 8.154, 6.635], [0.821, 3.839, 0.465], [8.158, 1.623, 6.254], [2.597, 4.486, 4.398]], "O": [[2.979, 4.156, 1.837], [10.141, 8.681, 5.468], [6.892, 2.791, 0.373], [5.514, 7.962, 2.995], [8.71, 4.433, 6.227], [1.379, 6.867, 3.14], [0.054, 8.467, 0.922], [7.416, 4.785, 8.802], [6.646, 10.709, 0.336], [9.716, 4.92, 10.065], [10.374, 0.334, 1.857], [0.203, 4.844, 3.173], [4.01, 0.558, 9.529], [6.423, 7.683, 6.17], [4.03, 3.721, 6.516], [5.082, 3.038, 4.585], [1.541, 1.747, 0.267], [6.838, 10.297, 2.887], [8.655, 4.411, 3.835], [4.349, 6.617, 4.468], [10.494, 2.177, 6.082], [6.12, 10.089, 5.138], [2.768, 4.654, 8.265], [7.261, 2.058, 4.163], [9.47, 3.546, 1.844], [1.863, 0.197, 2.683], [5.086, 4.268, 8.615], [3.783, 8.729, 6.833], [6.146, 5.433, 6.885], [0.046, 1.045, 4.059], [8.946, 7.047, 7.878], [10.639, 8.622, 8.579], [1.68, 6.047, 10.635], [1.971, 10.224, 8.058], [8.499, 9.871, 6.788], [0.566, 4.021, 7.46], [5.798, 10.212, 8.339], [5.35, 4.365, 1.311], [8.436, 8.463, 1.526], [0.985, 1.638, 8.052], [1.754, 2.575, 4.774], [9.537, 2.763, 8.164], [1.453, 0.48, 5.98], [4.741, 8.549, 0.034], [8.4, 8.797, 9.34], [4.025, 10.364, 2.223], [5.757, 2.286, 2.431], [9.478, 1.747, 10.35], [0.872, 6.108, 8.355], [9.838, 6.69, 2.206], [5.555, 7.578, 8.793], [4.658, 2.251, 0.338], [7.391, 5.957, 4.946], [5.991, 2.356, 6.741], [6.474, 7.046, 0.259], [3.051, 9.363, 4.155], [4.179, 6.196, 2.107], [7.763, 1.414, 8.713], [2.537, 7.636, 9.106], [2.372, 9.815, 10.69], [1.843, 5.726, 6.242], [8.466, 10.068, 4.476]], "Zr": [[3.186, 0.829, 0.695], [6.508, 8.957, 1.407], [9.502, 5.073, 8.103], [3.76, 9.355, 8.849], [4.706, 8.624, 5.132], [5.955, 1.215, 9.693], [7.044, 8.816, 7.837]]}}, "structure_relaxed_by_dft": {"cubic_cell_side_angstrom": 10.707, "positions_angstrom": {"B": [[6.226, 4.873, 8.106], [1.695, 6.601, 9.366], [5.595, 7.551, 10.12], [9.075, 9.499, 5.559], [0.815, 1.61, 5.146], [0.464, 0.456, 2.898], [0.15, 2.64, 7.353], [4.765, 6.814, 3.214], [6.634, 6.32, 5.973], [8.26, 4.91, 5.01], [9.691, 7.916, 1.534], [4.12, 4.802, 1.712], [9.697, 4.177, 2.995], [0.252, 6.214, 2.872], [9.399, 8.174, 8.606], [5.06, 2.986, 6.018], [5.967, 2.449, 3.741], [8.923, 1.982, 9.141], [1.58, 5.114, 7.443], [7.085, 10.162, 4.196], [1.533, 0.603, 7.303], [3.914, 4.261, 7.817], [5.608, 2.91, 1.141], [2.973, 10.141, 3.159]], "La": [[0.205, 10.436, 10.166], [2.403, 7.861, 1.225], [8.248, 1.301, 1.92], [7.757, 5.005, 0.518], [1.296, 8.203, 6.56], [0.852, 3.81, 0.409], [8.124, 1.661, 6.24], [2.6, 4.502, 4.397]], "O": [[2.972, 4.128, 1.82], [10.103, 8.688, 5.406], [6.915, 2.772, 0.437], [5.515, 7.934, 3.004], [8.685, 4.457, 6.197], [1.378, 6.857, 3.138], [0.062, 8.414, 0.896], [7.392, 4.807, 8.805], [6.65, 10.678, 0.332], [9.704, 4.899, 10.043], [10.344, 0.27, 1.844], [0.212, 4.831, 3.214], [4.009, 0.542, 9.539], [6.442, 7.665, 6.136], [3.981, 3.729, 6.536], [5.038, 3.048, 4.605], [1.578, 1.712, 0.322], [6.804, 10.276, 2.876], [8.639, 4.358, 3.802], [4.397, 6.558, 4.499], [10.472, 2.193, 6.053], [6.095, 10.082, 5.131], [2.724, 4.7, 8.265], [7.198, 2.05, 4.138], [9.529, 3.493, 1.842], [1.837, 0.118, 2.705], [5.048, 4.345, 8.616], [3.79, 8.706, 6.829], [6.148, 5.416, 6.851], [0.02, 1.048, 4.029], [8.913, 7.082, 7.86], [10.635, 8.669, 8.506], [1.674, 6.039, 10.607], [1.998, 10.242, 8.039], [8.487, 9.878, 6.769], [0.54, 4.058, 7.429], [5.789, 10.178, 8.324], [5.358, 4.353, 1.32], [8.434, 8.443, 1.547], [1.004, 1.679, 8.024], [1.749, 2.573, 4.718], [9.52, 2.775, 8.137], [1.445, 0.488, 5.955], [4.756, 8.505, 0.022], [8.41, 8.836, 9.331], [4.001, 10.262, 2.258], [5.621, 2.247, 2.438], [9.489, 1.743, 10.326], [0.833, 6.15, 8.325], [9.82, 6.645, 2.197], [5.613, 7.516, 8.774], [4.666, 2.264, 0.287], [7.331, 5.913, 4.865], [5.926, 2.334, 6.775], [6.488, 7.0, 0.286], [3.0, 9.251, 4.182], [4.165, 6.161, 2.142], [7.763, 1.415, 8.689], [2.523, 7.645, 9.089], [2.394, 9.798, 10.699], [1.834, 5.764, 6.215], [8.445, 10.165, 4.472]], "Zr": [[3.233, 0.814, 0.741], [6.499, 8.932, 1.403], [9.464, 5.102, 8.087], [3.753, 9.34, 8.837], [4.717, 8.595, 5.136], [5.956, 1.197, 9.656], [7.052, 8.785, 7.818]]}}, "run_times": ["melt and quench on the learned potential PET-MAD-S 1.6 (with VASP's single points, to correct its pressure), 6 runs (101 atoms): 7,396 to 8,033 s each on 4 vCPUs (AMD EPYC).", "r²SCAN+rVV10 relaxation in VASP, 6 runs (101 atoms): 438 to 776 s each on 16 vCPUs (AMD EPYC).", "r²SCAN response to a field in VASP, 4 runs (101 atoms): 2,348 to 2,740 s each on 16 vCPUs (AMD EPYC, Intel Xeon).", "r²SCAN+rVV10 force constants in VASP, 4 runs (101 atoms): 512 to 1,416 s each on 16 vCPUs (AMD EPYC, Intel Xeon).", "r²SCAN+rVV10 elastic constants in VASP, 6 runs (101 atoms): 1,147 to 2,129 s each on 16 vCPUs (AMD EPYC).", "HSE06 levels in VASP, 4 runs (101 atoms): 261 to 343 s each on 16 vCPUs (AMD EPYC).", "r²SCAN optical spectrum in VASP, 4 runs (101 atoms): 812 to 1,924 s each on 16 vCPUs (AMD EPYC, Intel Xeon)."]}